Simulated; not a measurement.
{"formula": "LuIr2", "space_group": "Fd-3m", "property": "relaxed structure and ground state", "method": {"name": "BEEF-vdW", "program": "VASP 6.6.1", "in_general": "The crystal is relaxed with density functional theory in VASP, a plane-wave PAW code, using BEEF-vdW, a nonlocal van der Waals functional that was trained on molecules, solids and surfaces, with spin. DFT starts from a learned potential's guess (PET-MAD or PET-OMat) where that lies near the starting structure, and from the starting structure too where the guess goes far. A few collinear magnetic orders are tried wherever a moment survives, and the relaxation keeps the starting symmetry unless such an order lowers it. All this is at 0 K, for perfectly ordered crystals, without zero-point energy, spin–orbit coupling or a Hubbard U. VASP gives the energies, forces and stresses, and our own optimiser moves the atoms and the cell, with the stress corrected for the finite cutoff."}, "values": {"volume_Å3_per_atom": 17.86, "density_g_per_cm3": 17.34, "formation_energy_eV_per_atom": -0.777, "band_gap_eV": 0.0, "magnetic_order": "none"}, "structure": {"origin_choice": 2, "cell": {"a": 7.539}, "sites": [["Lu", "8a", 0.125, 0.125, 0.125], ["Ir", "16d", 0.5, 0.5, 0.5]], "relaxed_in": "BEEF-vdW", "starting_structure": "a measured one from the Crystallography Open Database", "before_relaxation": {"space_group": "Fd-3m", "origin_choice": 2, "cell": {"a": 7.453}, "sites": [["Lu", "8a", 0.125, 0.125, 0.125], ["Ir", "16d", 0.5, 0.5, 0.5]]}}, "measured": ["Measured at an unlisted temperature: a = 7.453 Å (Takano et al., Solid State Communications 61, 611, 1987; COD 1522985). The relaxed volume is 3.5% larger."], "notes_on_the_results": {"notes": ["Relaxed LuIr₂: space group Fd-3m, 6 atoms in the primitive cell, 17.86 Å³ per atom, 17.34 g/cm³", "Neighbours: Lu has 12 Ir at 3.13 Å and 4 Lu at 3.26 Å. Ir has 6 Ir at 2.67 Å and 6 Lu at 3.13 Å [icosahedron].", "Formation energy: −0.777 eV per atom, from hcp Lu (space group P6_3/mmc) and fcc Ir (space group Fm-3m).", "Magnetism: no moments. No lower state came from starting with parallel or opposed spins.", "Band gap (BEEF-vdW): none, so it is a metal. The density of states at the Fermi level, averaged over about 0.1 eV, is 0.59 per eV per atom."]}, "run_times": {"this_calculation": ["VASP, BEEF-vdW single point, 9 runs (6 atoms): from 29 s (6×6×6 k-mesh, light settings) to 85 s (6×6×6 k-mesh, spin-polarised, light settings) on 16 vCPUs, summing to 8.6 min.", "The learned potential PET-OMat, finite-difference Hessian to precondition DFT's relaxation (6 atoms): 9 s on 4 vCPUs (Intel Xeon).", "VASP, BEEF-vdW relaxation (6 atoms, 6×6×6 k-mesh, 3 steps): 91 s on 16 vCPUs (AMD EPYC).", "VASP, BEEF-vdW single point with band energies (6 atoms, 432 k-points, bands at 45 k-points): 53 s on 16 vCPUs (Intel Xeon).", "Together these used 2.9 vCPU-hours."]}}